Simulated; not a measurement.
{"formula": "BaZnMnF7", "space_group": "P2_1/c", "property": "orbital make-up of the electronic states", "method": {"name": "r²SCAN+U (U = 1.7 eV on Mn), with Löwdin's projections of the states", "program": "our DFT code", "known_error": "In our tests on eleven compounds of Cr to Ni, VASP's U, which acts on other orbitals than our DFT code's, gave the d states 1 to 9 points more of the valence edge, in one made the lowest empty state another band's, and moved the d states' centre up by up to 0.4 eV and the anion's p down by up to 0.6 in the five where those were compared, while another choice of orbitals often changes a share by 10 to 60% of itself."}, "notes": ["Our DFT code projects the states on free atoms' orbitals, made orthogonal by Löwdin's method, and our own script averages over energy, so counts and shares are approximate.", "A shell's centre is the mean energy of the middle 80% of its filled states, over all its element's atoms, and its marks are the means around their 10% and 90% points. Its count includes its share of the bonds, so a formally empty shell has one too.", "What a shell has below the lowest energy that is counted, as in the 2s bands of N, O and F, is left out, so its count can be short.", "In our tests against measurement (in arXiv:1505.05245 and arXiv:2007.11150), r²SCAN put the d states of Zn and Cd 1.6 to 3.2 eV too high.", "Energies are from the valence-band top, and states are counted down to −12 eV, or −17 for Ba 5p and Zn 3d. A shell may have gaps between its marks, so its centre is a mean and needn't be a level. Weight in a distant band can pull a mark far out, and the centre too.", "The U lowers the filled states of the shell that it acts on and raises the empty ones, so these figures depend on its size.", "The shares of the highest filled and the lowest empty state are means over any states that are degenerate with them. Those within 0.3 eV can differ, since a flatter band nearby can outweigh that state.", "The rest of the states lies in shells that aren't named, such as most elements' outer s, or in no orbital, as between the atoms. Most metals' empty p shells aren't projected on, so their neighbours' counts and shares take in part of that weight.", "The empty d shell of Ba is projected on for the shares, and not for the counts.", "The d shell of Ba is wide enough to take in part of the neighbours' states, so its weight in the filled states can be too high.", "These states are calculated without spin–orbit coupling, which would split Ba 5p.", "The remaining notes are on the crystal's structure and ground state.", "In our tests on five chlorides and bromides, the gap in r²SCAN with a U was up to 1.5 eV too narrow. We have tested no fluoride, whose gap may be several eV too narrow.", "r²SCAN+U can choose the wrong magnetic order, or give one to a crystal that really has none."], "caution": "The crystal's structure or ground state is in some doubt; see the notes after the results.", "values": {"filled_shells": {"Ba 5p": {"electrons_per_atom": 6.0, "centre_eV": -10.24, "lower_mark_eV": -10.3, "upper_mark_eV": -9.3}, "Zn 3d": {"electrons_per_atom": 10.0, "centre_eV": -3.8, "lower_mark_eV": -5.4, "upper_mark_eV": -1.6}, "Mn 3d": {"electrons_per_atom": 4.8, "centre_eV": -3.7, "lower_mark_eV": -5.9, "upper_mark_eV": -0.8}, "F 2p": {"electrons_per_atom": 5.7, "centre_eV": -3.56, "lower_mark_eV": -5.6, "upper_mark_eV": -1.8}}, "shares_within_0.3_eV_of_the_valence_band_top_percent": {"Mn 3d": 49, "F 2p": 46, "Zn 3d": 2, "the rest": 3}, "shares_within_0.3_eV_of_the_conduction_band_bottom_percent": {"Mn 3d": 64, "F 2p": 31, "Ba 5d": 1, "the rest": 4}, "shares_of_the_highest_filled_state_percent": {"F 2p": 48, "Mn 3d": 46, "Zn 3d": 4, "the rest": 2}, "shares_of_the_lowest_empty_state_percent": {"Mn 3d": 64, "F 2p": 29, "Ba 5d": 2, "the rest": 5}, "other_spins_edge_below_the_valence_band_top_eV": 0.99, "other_spins_edge_above_the_conduction_band_bottom_eV": 2.17, "top_and_bottom_have_opposite_spins": false}, "structure": {"cell": {"a": 5.715, "b": 9.846, "c": 9.446, "beta": 93.96}, "sites": [["Ba", "4e", 0.2293, 0.1863, 0.4985], ["Zn", "4e", 0.193, 0.5986, 0.3112], ["Mn", "4e", 0.3086, 0.6115, 0.6904], ["F", "4e", 0.0198, 0.7213, 0.7585], ["F", "4e", 0.1157, 0.5396, 0.1207], ["F", "4e", 0.1386, 0.0451, 0.1325], ["F", "4e", 0.239, 0.6886, 0.5116], ["F", "4e", 0.3685, 0.0606, 0.8797], ["F", "4e", 0.3893, 0.5405, 0.8643], ["F", "4e", 0.471, 0.7234, 0.2532]], "relaxed_in": "r²SCAN+U (U = 1.7 eV on Mn)", "starting_structure": "a calculated one from the Materials Project"}, "ground_state": {"method": "r²SCAN+U", "program": "our DFT code", "energy_above_hull_meV_per_atom": 7, "magnetic_order": "ferromagnetic", "kind_of_order_is_decided_in_this_method": false}, "notes_on_the_results": {"notes": ["The highest energy at which Ba 5p holds most of the states is −10.07 eV, and the next band begins 3.65 eV above that.", "The remaining notes are on the crystal's structure and ground state.", "The magnetic order is undecided, since the lowest states are too close to rank with confidence.", "The gap depends on the order: in r²SCAN+U and on the same k-points, another state, with opposed spins and no net moment, has a gap that is 0.09 eV wider.", "The electrons with a U may settle in several states, and this is the lowest that a search found in this cell."]}, "run_times": {"this_property": ["Our DFT code, r²SCAN+U single point with density of states, 2 runs (40 atoms, 45 k-points, 360-point k-mesh for the density of states, spin-polarised): 4.3 to 6.2 min each on 16 vCPUs (AMD EPYC).", "Of these, the runs added for the analysis of the shells (methods run: r²SCAN+U) used 68 vCPU-minutes.", "Of these, the runs added for the analysis of the band edges (methods run: r²SCAN+U) used 99 vCPU-minutes.", "A calculation may also rest on runs that weren't added for it."]}}